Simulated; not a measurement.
{"formula": "NaPr(SeO4)2", "space_group": "P-1", "property": "point defect", "of": {"defect": "C on O's site", "site": ["O", "2i", 0.2725, 0.7972, 0.9784]}, "method": {"name": "r²SCAN supercell at one k-point, searched from several starting structures in PBEsol, corrected for its size, and set against HSE06's band edges", "program": "VASP 6.6.1, with our DFT code for the band edges and the permittivity, and pydefect 0.10.1 for the correction", "known_error": "Twenty-four acceptors' levels were 0.26 eV from measured ones on average, and mostly too deep; formation energies were 0.5 eV off for Schottky and Frenkel pairs, nearly all in halides, and a like calculation of neutral oxygen vacancies was 0.8 eV off."}, "notes": ["The remaining notes are on the crystal's structure and ground state.", "Pr is calculated as trivalent, with its 4f electrons held in the core, so their moment and levels are left out. Its PAW file is pslibrary's, regenerated with an added f projector that was set by agreement with VASP.", "Pr's filled 4f level can really lie above the anions' bands, and narrow the gap greatly.", "The gap in r²SCAN is usually too narrow, unless a real 4f level lies inside it."], "caution": "Some of these results are doubtful; see the notes after them.", "structure": {"cell": {"a": 6.611, "b": 7.158, "c": 7.382, "alpha": 80.85, "beta": 82.91, "gamma": 89.58}, "sites": [["Na", "2i", 0.0723, 0.1915, 0.2171], ["Pr", "2i", 0.3566, 0.694, 0.3009], ["Se", "2i", 0.1339, 0.3146, 0.7162], ["Se", "2i", 0.4274, 0.7856, 0.7883], ["O", "2i", 0.0058, 0.8534, 0.3381], ["O", "2i", 0.0327, 0.5161, 0.2613], ["O", "2i", 0.2575, 0.2443, 0.8932], ["O", "2i", 0.2725, 0.7972, 0.9784], ["O", "2i", 0.2859, 0.7865, 0.6201], ["O", "2i", 0.3213, 0.3871, 0.5481], ["O", "2i", 0.4096, 0.0356, 0.2593], ["O", "2i", 0.4358, 0.4052, 0.1812]], "relaxed_in": "r²SCAN", "starting_structure": "a calculated one from the Materials Project"}, "values": {"stable_charges": null, "transition_levels": null, "formation_energy_with_fermi_level_at_valence_band_top_eV": null, "formation_energy_with_fermi_level_in_mid_gap_eV": null}, "ground_state": {"method": "r²SCAN", "program": "our DFT code", "energy_above_hull_meV_per_atom": 0, "magnetic_order_without_4f_moments": "none"}, "notes_on_the_results": {"notes": ["Charges from +4 to −2 were calculated, in a supercell of 72 atoms whose images lie 9.7 Å apart. There, at one mean-value k-point, away from Γ, VASP relaxed 30 defect structures with PBEsol, and then, with r²SCAN, the best at each charge that the defect held. A relaxation stops, often at its first step in the second functional, once it is predicted to gain under 4 meV more in the first or 8 meV in the second, and that gain is counted. One that runs out of steps may have up to 50 meV left. The size correction (after Kumagai and Oba) uses a static permittivity of 6.9 to 9.5 by axis. Of three sites it is on the one that is lowest at a charge of −2, by 0.09 and 0.35 eV in PBEsol. Its other charges were started only there, and on another site its levels may differ. Of the eight sites that O has, only three were calculated.", "The band edges are HSE06's, by our DFT code, 5.8 eV apart. Aligned by the mean electrostatic potential, HSE06's valence-band top lies 0.84 eV below r²SCAN's, and its conduction-band bottom 0.49 eV above r²SCAN's, whose gap is 4.45 eV with the supercell's settings. The 4f electrons of Pr are held in the core, so any band edge, level or trapping that they would bring is left out. Unless it is said below, a deep level stays put while those edges move, so its depth changes by that edge's shift.", "The defect's levels aren't settled, since at a charge of −2 the whole cell rearranged. Started from the same rearrangement, the perfect supercell gains nothing that matters in PBEsol, so the rearrangement is the defect's own, and reaches too far for this cell.", "The study goes on without counting those runs of the defect, so none of the numbers below is settled. As the Fermi level rises through the gap, the defect's charge goes from +4 to +3, then +2, then 0, then −1. (+4/+3) lies 0.59 eV above the valence-band top and 5.19 eV below the conduction-band bottom. (+3/+2) lies 0.93 eV above the valence-band top and 4.86 eV below the conduction-band bottom. (+2/0) lies 1.69 eV above the valence-band top and 4.09 eV below the conduction-band bottom. It takes more than one electron at once (negative U), and there the charge +1 lies 0.11 eV higher. (0/−1) lies 4.22 eV above the valence-band top and 1.56 eV below the conduction-band bottom.", "At a charge of −1, with one unpaired electron and 93% of the atoms' spin on two O and one Se, it has 3 O at 1.23 to 1.37 Å, where O had 1 Se at 1.65 Å and 1 Pr at 2.51 Å (of which 1 Pr is now 3.74 Å away and 1 Se is now 2.62 Å away), and lies 1.4 Å off the site, and 2 O atoms have moved 1.9 to 2.2 Å towards the defect's site. At a charge of 0, it has 3 O at 1.22 to 1.37 Å, where O had 1 Se at 1.65 Å and 1 Pr at 2.51 Å (of which 1 Pr is now 3.66 Å away and 1 Se is now 2.62 Å away), and lies 1.3 Å off the site, and 2 O atoms have moved 2.0 to 2.1 Å towards the defect's site. At a charge of +2, it has 3 O at 1.23 to 1.40 Å, where O had 1 Se at 1.65 Å and 1 Pr at 2.51 Å (of which 1 Pr is now 4.12 Å away and 1 Se is now 2.67 Å away), and lies 1.9 Å off the site, and one O atom has moved 1.9 Å towards the defect's site. At a charge of +3, with one unpaired electron and 87% of the atoms' spin on three O and one Se, it has 3 O at 1.23 to 1.39 Å, where O had 1 Se at 1.65 Å and 1 Pr at 2.51 Å (of which 1 Pr is now 4.10 Å away and 1 Se is now 2.72 Å away), and lies 1.9 Å off the site, and one O atom has moved 1.7 Å towards the defect's site. At a charge of +4, it has 3 O at 1.21 to 1.35 Å, where O had 1 Se at 1.65 Å and 1 Pr at 2.51 Å (of which 1 Pr is now 4.57 Å away and 1 Se is now 3.55 Å away), and lies 2.5 Å off the site, and one O atom has moved 2.1 Å off its site.", "Formation energy, not settled: 2.92 eV with the Fermi level in mid-gap (−1.98 eV at the valence-band top and 1.36 eV at the conduction-band bottom), with chemical potentials, counted from the elements at 0 K, of −3.09 eV for C and −0.50 eV for O, in equilibrium with solid Na₂SeO₄ from the Materials Project, solid Pr₂(SeO₃)₃ from the Materials Project and solid CO₂ from the Materials Project. By these energies the crystal can't form from O₂ at 1000 K and 1 bar (−1.10 eV for O), so the growth that needs the least of that gas is taken, whether or not it is the best. Where the energy is below zero, the defect would form until it had moved the Fermi level. The competing phases have Pr only as trivalent, so a real phase with another valence could raise the defect's least cost.", "At a charge of +2 the defect can capture an electron from the conduction-band bottom, which frees 3.98 eV. Its luminescence isn't settled, since its levels aren't, so these numbers are only for information. The atoms then rearrange, by 13.4 amu^½ Å in mass-weighted distance, and give 2.48 eV to phonons, so the emission peaks at 1.50 eV. Of that relaxation, 0.40 eV is the correction for the cell's size, mostly for the ions' polarisation beyond it. The motion and its forces are only those within the cell. An atom moves by 1.5 Å or more, so that distance is too long if a like site lies nearer. By the forces that set off that motion, the phonons' mean energy is 37 meV, and so the Huang–Rhys factor is 67. That makes the band 0.71 eV wide at half its height in the cold, and 0.91 eV at 300 K. The two states' parabolas cross 0.23 eV up, which is the classical barrier to capture without light. Any error in HSE06's gap passes into these energies. This capture is at the level (+2/+1), 1.80 eV above the valence-band top and 3.98 eV below the conduction-band bottom. That isn't among the levels above, since the state at a charge of +1 misses being stable by 0.11 eV where it comes nearest. In that state, with one unpaired electron and 89% of the atoms' spin on four O and one Se, it has 3 O at 1.21 to 1.35 Å, where O had 1 Se at 1.65 Å and 1 Pr at 2.51 Å (of which 1 Pr is now 3.72 Å away and 1 Se is now 2.70 Å away), and lies 1.4 Å off the site, and 2 O atoms have moved 1.9 to 2.0 Å towards the defect's site.", "At a charge of +4, +2 and −2 at least one starting structure didn't settle, or rearranged the whole cell, and is left out. A real Pr ion may take a hole itself, and turn tetravalent, so a state or level that has holes on other atoms may not be real.", "These further numbers aren't settled. Another state at a charge of −2 isn't counted, since the whole cell rearranged. If it is counted, then by r²SCAN's own states, at +4, +3, +2, +1, 0, −1 and −2, (0/−2) lies 2.51 eV below the conduction-band bottom.", "No charge more positive than +4 was calculated, though it may reach one, so a level may be missing, and the formation energy too high. At a charge of +4 it has moved so far that it is really an interstitial beside a vacancy. Only the nearest neighbours are listed, so longer bonds may be left out."]}, "run_times": {"this_property": ["Our DFT code, r²SCAN single point (24 atoms, 36 k-points): 24 s on 4 vCPUs (AMD EPYC).", "Our DFT code, HSE06 single point (24 atoms, 16 k-points): 1.8 min on 16 vCPUs (AMD EPYC).", "Our DFT code, r²SCAN single point with band energies (24 atoms, 60 k-points, bands at 4 k-points): 10 s on 16 vCPUs (AMD EPYC).", "Our DFT code, r²SCAN DFPT Γ-point phonons, permittivity and Born charges with their ground state (24 atoms, 36 k-points, 4×4×4 k-mesh for the field's response in a reduced basis): 30 min on 16 vCPUs (AMD EPYC).", "pydefect, finite-size charge corrections, 33 runs: 2 to 4 s each on 4 vCPUs (AMD EPYC), summing to 93 s.", "Its runs, timed or not, include those on the perfect crystal, and any on an element, but not those behind its hull of competing phases."]}}